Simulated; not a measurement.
{"formula": "La4Bi2AsTe", "space_group": "P2/m", "property": "relaxed structure and formation energy", "method": {"name": "r²SCAN+rVV10", "program": "dft"}, "notes": ["A learned potential took the relaxation's first steps, and DFT finished it. No distortion of lower symmetry was looked for, except any that an order of spins or orbitals brings, so the crystal may be unstable against one.", "The values with spin–orbit coupling rest on a further run, with no atom moved. All the others leave it out.", "The hull is built from a list of measured and predicted phases of these elements, in the same method. Most of those were relaxed by a learned potential and then loosely by DFT, which in a few left the potential's cell as it was.", "Without spin–orbit coupling, which lowers free atoms of Tl, Pb, Bi and Po, the cohesive energy is too high.", "The states at the Fermi level are averaged over about 0.1 eV.", "A label such as La1 counts that element's sites, in the structure's order.", "The formation energy is relative to double hcp La, rhombohedral Bi, grey As and trigonal Te.", "Our list of phases has no other structure of this formula, so none was compared."], "values": {"formation_energy_eV_per_atom": -1.578, "energy_above_hull_meV_per_atom": 31, "cohesive_energy_eV_per_atom": 5.03, "band_gap_eV": 0.0, "states_at_fermi_level_per_eV_per_atom": 0.3, "unenhanced_sommerfeld_coefficient_mJ_per_K2_per_mol_of_atoms": 0.71, "density_g_per_cm3": 7.21, "volume_Å3_per_atom": 33.84, "magnetic_order": "none", "formation_energy_with_spin_orbit_eV_per_atom": -1.572, "band_gap_with_spin_orbit_eV": 0.0, "states_at_fermi_level_with_spin_orbit_per_eV_per_atom": 0.31, "dimensions_of_bonding": 3, "is_polar": false, "nearest_neighbours_Å": {"La–As": 3.14, "La–Bi": 3.22, "La–Te": 3.25}, "neighbours": {"La1": "2 As at 3.15 Å, 3 Bi (1 at 3.23 and 2 at 3.32 Å) and 1 Te at 3.25 Å", "La2": "1 As at 3.14 Å, 3 Bi (2 at 3.22 and 1 at 3.33 Å) and 2 Te at 3.25 Å", "Bi1": "6 La (4 at 3.22 and 2 at 3.23 Å) [octahedron, angles 87 to 93°]", "Bi2": "6 La (4 at 3.32 and 2 at 3.33 Å) [octahedron, angles 87 to 93°]", "As": "6 La (2 at 3.14 and 4 at 3.15 Å) [AsLa₆ octahedron, angles 87 to 93°]", "Te": "6 La at 3.25 Å [TeLa₆ octahedron, angles 87 to 93°]"}, "lowest_mixture_of_other_formulas": [{"formula": "La6Bi5Te", "space_group": "C2/m", "share_of_atoms": 0.6, "formation_energy_eV_per_atom": -1.417, "structure_is_from": "Alexandria"}, {"formula": "La3As2Te", "space_group": "P-3m1", "share_of_atoms": 0.3, "formation_energy_eV_per_atom": -1.896, "structure_is_from": "OQMD"}, {"formula": "La2AsTe", "space_group": "R-3m", "share_of_atoms": 0.1, "formation_energy_eV_per_atom": -1.906, "structure_is_from": "Alexandria"}], "energy_above_that_mixture_meV_per_atom": 31}, "structure": {"cell": {"a": 7.909, "b": 4.57, "c": 7.942, "beta": 109.39}, "sites": [["La", "2m", 0.2628, 0, 0.7644], ["La", "2n", 0.2558, 0.5, 0.2407], ["Bi", "1a", 0, 0, 0], ["Bi", "1f", 0, 0.5, 0.5], ["As", "1e", 0.5, 0.5, 0], ["Te", "1g", 0.5, 0, 0.5]], "relaxed_in": "r²SCAN+rVV10", "before_relaxation": {"source": "a calculated one from the Alexandria database", "space_group": "P2/m", "cell": {"a": 7.939, "b": 4.586, "c": 7.969, "beta": 109.36}, "sites": [["La", "2m", 0.2641, 0, 0.765], ["La", "2n", 0.257, 0.5, 0.2411], ["Bi", "1a", 0, 0, 0], ["Bi", "1f", 0, 0.5, 0.5], ["As", "1e", 0.5, 0.5, 0], ["Te", "1g", 0.5, 0, 0.5]]}}, "notes_on_the_results": {"notes": ["Through its 2 As and 1 Te, La1 shares edges with 3 La, and corners with 9 La (La–As/Te–La 90 to 180°). Through its 1 As and 2 Te, La2 shares edges with 3 La, and corners with 9 La (La–As/Te–La 89 to 180°). That count leaves out Bi.", "No lower state came from starting with parallel spins."], "on_the_method": {"known_error": "On compounds with a large volume per atom in our tests, it missed measured formation enthalpies by 0.06 eV per atom and volumes by 1.7% on average. Its competing phases and elements may have used any of our builds. Put on one zero, their energies agreed within 0.13 meV per atom in nine of ten, but about one magnetic run in fifty ended in another state."}}, "run_times": {"relaxation_and_ground_state": ["The learned potential PET-MAD, first guess at the structure, which DFT may not use (8 atoms): 13 s on 4 vCPUs (AMD EPYC).", "r²SCAN+rVV10 single point, 2 runs (8 atoms): 12 s (120 k-points, light settings) and 13 s (32 k-points, spin-polarised) on 4 vCPUs (AMD EPYC).", "r²SCAN+rVV10 single point, 3 runs (8 atoms): from 10 s (336 k-points) to 12 s (120 k-points, spin-polarised, light settings) on 16 vCPUs (AMD EPYC), summing to 32 s.", "r²SCAN+rVV10 relaxation (8 atoms, 128 k-points, 5 steps): 13 s on 16 vCPUs (AMD EPYC).", "r²SCAN+rVV10 single point with band energies (8 atoms, 168 k-points, bands at 252 k-points): 15 s on 16 vCPUs (AMD EPYC).", "r²SCAN+rVV10 single point with density of states (8 atoms, 80 k-points, 640-point k-mesh for the density of states): 10 s on 16 vCPUs (AMD EPYC).", "r²SCAN+rVV10+SOC single point with density of states (8 atoms, 80 k-points, 640-point k-mesh for the density of states): 48 s on 16 vCPUs (AMD EPYC).", "Together these used 34 vCPU-minutes."]}}